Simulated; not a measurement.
{"formula": "Nb4AlC3", "space_group": "P6_3/mmc", "property": "dilute substitutional solute", "of": {"solute": "Ti"}, "method": {"name": "r²SCAN supercell, relaxed in a fixed cell and corrected for its strain", "program": "dft", "known_error": "In pure non-magnetic metals, plain r²SCAN missed 22 measured heats of solution by 0.13 eV on average and up to 0.5, 32 changes of volume by 0.6 Å³ and up to 3.8, with transition metals' the worst, and 18 bindings with a vacancy by 0.07 eV and up to 0.2, and all three heats at saturation were 0.3 to 0.7 eV too high; no compound was checked."}, "notes": ["One atom of Ti took the place of one of Nb or Al or C in a supercell of 112 atoms that repeats every 8.3 Å, and the atoms were relaxed in the fixed cell. Each of five unlike sites was calculated.", "An element's sites are numbered in the order in which the structure lists them."], "caution": "Some of these results are doubtful; see the notes after them.", "values": {"replaces": "Nb", "site": ["Nb", "4f", "1/3", "2/3", 0.0551], "heat_of_solution_from_its_element_eV": -1.42, "chemical_potential_of_the_replaced_atom_for_that_heat_from_its_element_eV": -0.44, "heat_of_solution_at_saturation_eV": -0.26, "change_of_volume_Å3_per_solute_atom": -2.8}, "structure": {"cell": {"a": 3.142, "c": 24.278}, "sites": [["Nb", "4e", 0, 0, 0.157], ["Nb", "4f", "1/3", "2/3", 0.0551], ["Al", "2c", "1/3", "2/3", 0.25], ["C", "2a", 0, 0, 0], ["C", "4f", "1/3", "2/3", 0.6083]], "relaxed_in": "r²SCAN", "starting_structure": "a calculated one from the Materials Project"}, "ground_state": {"method": "r²SCAN", "program": "dft", "energy_above_hull_meV_per_atom": 12, "magnetic_order": "none"}, "notes_on_the_results": {"notes": ["Its heat of solution on Nb2 is −1.42 eV, counted from ω-Ti (space group P6/mmm, lower in r²SCAN than its usual form), so dissolving it gives off heat. That is for the growth of the host that favours the solute most, with a chemical potential, counted from the element at 0 K, of −0.44 eV for Nb, in equilibrium with solid NbAl₃ from the Materials Project, solid Nb₃Al₂C from the Materials Project and solid Nb₆C₅ (structure by analogy). The heat would be −1.11 eV on Nb1, 0.37 eV on Al, 4.07 eV on C2 and 5.71 eV on C1, in the growth that favours each. At saturation the heat on Nb2 is −0.26 eV, with chemical potentials, counted from the elements at 0 K, of −1.17 eV for Ti and −0.44 eV for Nb, in equilibrium with solid NbAl₃ from the Materials Project, solid Nb₃Al₂C from the Materials Project, solid Nb₆C₅ (structure by analogy) and solid TiNb₃AlC₃ from our own calculations. That heat depends on how stable solid Nb₆C₅ and solid TiNb₃AlC₃ really are, for which only a predicted structure was used. With little or no cost even then, it may dissolve far beyond the dilute limit, or form a compound that isn't listed.", "With the Ti on Nb2, relaxing moves the nearest atoms: 6 C by 0.03 Å inwards. The Ti stays on the site, and as nearest neighbours has 6 C at 2.21 Å. By the cell's stress and the host's bulk modulus, each atom of Ti would shrink the crystal by 2.8 Å³, or 21% of a mean atom's volume. The Ti has next to no moment.", "On Nb1 the Ti would change the volume by −1.8 Å³, has next to no moment, and has 3 C at 2.12 Å. On Al it would change the volume by +2.3 Å³, has a moment of 0.78 μB, and has 6 Nb at 2.93 Å and 6 Al at 3.09 Å. On C2 it would change the volume by +7.0 Å³, ends 1.19 Å off the site, has next to no moment, and has 1 Nb at 2.19 Å and 2 C at 2.24 to 2.27 Å. On C1 it would change the volume by +11.3 Å³, ends 0.91 Å off the site, has next to no moment, and has 3 Nb at 2.29 Å and 3 C at 2.32 to 2.44 Å.", "No site between the atoms was calculated. Each cell was relaxed again after the Ti had been pushed 0.3 Å off its place, so that no symmetry could hold it. That lowered the cell's energy by 0.99 eV for the lone Ti on C2 and 1.55 eV for the lone Ti on C1, and the results above are for those forms. A lower form may still have been missed. Zero-point motion and the entropy of vibrations are left out."]}, "run_times": {"this_property": ["Choice of a supercell, 2 runs: 1 to 2 s each on 16 vCPUs (AMD EPYC).", "r²SCAN single point (16 atoms, 1,029 k-points): 64 s on 16 vCPUs (AMD EPYC).", "r²SCAN single point, 16 runs: from 63 s (16 atoms, 1,029 k-points) to 9.0 min (112 atoms, 147 k-points) on 16 vCPUs (AMD EPYC), summing to 61 min.", "r²SCAN relaxation in a fixed cell, 18 runs (112 atoms, 32 k-points): from 54 s (4 steps) to 15 min (spin-polarised, 7 steps) on 16 vCPUs, summing to 64 min.", "Together these used 34 vCPU-hours.", "Its runs, timed or not, include those on the perfect crystal, but not any shared ones behind its elements' energies and its competing phases."]}}